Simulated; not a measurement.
{"formula": "SnSe2", "space_group": "P-3m1", "property": "core-level binding energy in X-ray photoemission", "of": {"line": "Sn 3d5/2"}, "method": {"name": "HSE06 without the valence electrons' spin–orbit coupling, with a core electron taken out of one atom in a supercell of 36 atoms, and the valence electrons relaxed (ΔSCF)", "program": "dft", "known_error": "In our tests without moments, this calculation in HSE06 put 15 measured lines of elements past Ti too low by 0.4 to 2.8 eV, so only differences between one element's crystals should be set against measurements."}, "notes": ["The hole leaves the supercell charged. The DFT code adds 0.23 eV for its periodic images, with the electrons' permittivity of 7.6 to 10.0 that it gives in r²SCAN.", "Counted from the valence band's top, an energy tells as much of that top as of the atom's charge, and a spectrum that is counted from the Fermi level would lie higher.", "The energies are the calculation's own, with no measured line to set their scale. In the supercell, the DFT code's search for a lower state of the electrons was off. Satellites, vibrations and surfaces are left out."], "caution": "The crystal's structure or ground state is in some doubt; see the notes after the results.", "values": {"binding_energy_from_the_valence_band_top_eV": 482.43, "counted_from": "the valence band's top"}, "structure": {"cell": {"a": 3.825, "c": 6.232}, "sites": [["Sn", "1a", 0, 0, 0], ["Se", "2d", "1/3", "2/3", 0.2529]], "relaxed_in": "r²SCAN+rVV10", "starting_structure": "a measured one from the Crystallography Open Database"}, "ground_state": {"method": "r²SCAN+rVV10", "program": "dft", "energy_above_hull_meV_per_atom": 0, "magnetic_order": "none"}, "notes_on_the_results": {"notes": ["The same calculation in plain r²SCAN gives 485.10 eV. Part of that difference is the core's own, and alike in all of the element's crystals.", "The remaining notes are on the crystal's structure and ground state.", "At its size, the gap in r²SCAN+rVV10 is typically 20 to 40% too narrow, by our tests, and can be under half the real one."]}, "run_times": {"this_property": ["HSE06 single point (3 atoms, 144 k-points): 7 s on 16 vCPUs (AMD EPYC).", "r²SCAN DFPT permittivity and Born charges with their ground state (3 atoms, 450 k-points, 450-point k-mesh for the density and further k-points of its own for the field's response): 29 s on 4 vCPUs (AMD EPYC).", "pydefect, image-charge correction: 1 s on 4 vCPUs (Intel Xeon).", "HSE06 ΔSCF core-level binding energy from a ground state and a spin-polarised core-hole run (36 atoms, 12 k-points): 25 min on 32 vCPUs (AMD EPYC).", "r²SCAN+rVV10 single point (3 atoms, 144 k-points): 8 s on 4 vCPUs (AMD EPYC).", "r²SCAN single point (3 atoms, 144 k-points): 7 s on 4 vCPUs (AMD EPYC).", "r²SCAN ΔSCF core-level binding energy from a ground state and a spin-polarised core-hole run (36 atoms, 12 k-points): 58 s on 16 vCPUs (AMD EPYC).", "Together these used 13 vCPU-hours."]}}